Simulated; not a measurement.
{"formula": "SrCuAuSi2", "space_group": "I-4m2", "property": "Mössbauer parameters", "of": {"nucleus": "197Au"}, "method": {"name": "r²SCAN", "program": "dft", "known_error": "Those of linear gold(I) were 11 to 38% too small, and those of square-planar gold(III) up to 1.9 mm/s off, most of all where the measured one is near zero."}, "notes": ["Spin–orbit coupling is left out, which can move the gradients at and beside Au. In our tests it moved some heavy elements' by next to nothing, and Bi's in Bi₂Se₃ by over half.", "The line was fitted to shifts from −1.47 to +2.45 mm/s, so one outside that range may be further off."], "values": {"sites": {"Au": {"isomer_shift_mm_per_s": null, "quadrupole_splitting_mm_per_s": -0.37, "Vzz_1e21_V_per_m2": -3.51, "asymmetry": 0, "Vzz_axis": "along c"}}}, "structure": {"cell": {"a": 4.282, "c": 10.125}, "sites": [["Sr", "2a", 0, 0, 0], ["Cu", "2c", 0, 0.5, 0.25], ["Au", "2d", 0, 0.5, 0.75], ["Si", "4e", 0, 0, 0.3812]], "relaxed_in": "r²SCAN", "starting_structure": "a calculated one from the Open Quantum Materials Database"}, "ground_state": {"method": "r²SCAN", "program": "dft", "energy_above_hull_meV_per_atom": 34, "magnetic_order": "none"}, "notes_on_the_results": {"notes": ["The parameters are for atoms at rest. Velocities are for the γ ray of 77.3 keV. The splitting has the sign of eQVzz, for the ground level's tabulated quadrupole moment Q of +547 mb (Stone, IAEA, INDC(NDS)-0833, 2021).", "At Au the isomer shift comes out as +3.17 mm/s.", "By Löwdin's projections in the DFT code, Au's d orbitals hold 9.56 electrons, and dxy + dx²−y² − (dxz + dyz)/2 − dz² is +0.02, with z along the axis of Vzz. These counts move charge from anions to cations, so they compare only between sites with like neighbours, and to about 0.03 electron. A positive imbalance makes Vzz more positive, but uneven p orbitals, which aren't counted, often outweigh it.", "The isomer shift is against a source in Pt, from the density at the nucleus by a straight line that is fitted to the measured shifts of 12 sites. It misses those by nearly a fifth of their range, so the shift isn't given as a value."]}, "run_times": {"this_property": ["r²SCAN single point with electric field gradients (5 atoms, 4,608 k-points): 81 s on 4 vCPUs (Intel Xeon).", "r²SCAN single point with electric field gradients on a coarser k-mesh as a check (5 atoms, 2,025 k-points): 30 s on 4 vCPUs (Intel Xeon).", "r²SCAN single point (5 atoms, 972 k-points): 18 s on 4 vCPUs (AMD EPYC).", "Together these used 8.6 vCPU-minutes."]}}